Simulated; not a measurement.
{"material": "amorphous Al₆₄Y₃₆ oxide", "family": "silicate glasses and oxynitrides", "design": {"base": "Al", "second": "Y", "second_percent": 36, "third": null, "third_percent": 0, "fourth": null, "fourth_percent": 0, "nitrogen": 0}, "nominal_atomic_percent": {"Al": 25.6, "O": 60.0, "Y": 14.4}, "method": "One cell of this glass, which learned potentials quenched from the melt and DFT then relaxed. One cell's values scatter about the glass's. Springs kept the hot anions from pairing. So fast a quench leaves more disorder than a real glass has, and the composition may really crystallise or unmix. VASP then calculated the cells in r²SCAN+rVV10 at one k-point, without spin. A learned potential proposes how the ions follow a strain or a field, and directions in which it slides are pinned. That can leave one cell's modulus a fifth too high. The moduli are Voigt's averages, an upper bound. Neighbours are counted within 1.32 times the cation's usual distance to its three nearest anions, and their means are over the cations. The mean bond length averages each kind of bond's median. The formation energy is from the elements' crystals and molecules, with no correction. The electrons' responses are plain r²SCAN's. The spectrum is of independent electrons on a finer mesh, with the empty bands raised by HSE06's shift. Tauc's line is fitted where α is 30,000 to 200,000 per cm, and no gap is given where it ends well below the cells' lowest transitions. The index is at 633 nm, from ε∞ in a finite field, with that spectrum's dispersion.", "check_against_measurements": {"summary": "Against measurements on dense films and bulk glasses of oxides and oxynitrides, this method's mean error, and its root-mean-square error in a change, were: density 1% low and 5% (45 cases); Young's modulus 18% low and 21% (29 cases); index 1% high and 3% (34 cases); dielectric constant κ 3% low and 37% (76 cases); Tauc gap 13% low and 23% (31 cases, and 1 with no value). Over amorphous materials of all sorts, they were 1% high and 2% for 50 bond lengths, and 1% high and 13% for 53 coordination numbers. No formation energy or thermal conductivity was compared.", "properties": {"density": {"bar": "met", "least_change_taken_as_resolved": "12%"}, "Young's modulus": {"bar": "missed, with an error in a change of 21% (23% among films), against a bar of 11% and 64% for predicting no change", "least_change_taken_as_resolved": "26%"}, "refractive index": {"bar": "missed, with an error in a change of 4.1% among films, against a bar of 3.5% and 19% for predicting no change", "least_change_taken_as_resolved": "7%"}, "dielectric constant κ": {"bar": "missed, with an error in a change of 37% (45% among films), against a bar of 15% and 90% for predicting no change", "least_change_taken_as_resolved": "45%"}, "Tauc gap": {"bar": "missed, with an error in a change of 23%, against a bar of 9% and 39% for predicting no change", "least_change_taken_as_resolved": "26%"}, "mean bond length": {"bar": "missed, with an error in a change of 2.7% among films, against a bar of 2% and 22% for predicting no change", "least_change_taken_as_resolved": "4%"}, "mean coordination number": {"bar": "missed, with an error in a change of 13% (15% among films), against a bar of 10% and 69% for predicting no change", "least_change_taken_as_resolved": "17%"}}}, "atoms_in_the_cell": {"Al": 26, "O": 60, "Y": 14}, "density_g_per_cm3": 3.946, "youngs_modulus_gpa": 124.675, "mean_coordination": 5.15, "mean_bond_length_angstrom": 2.023, "formation_energy_ev_per_atom": -3.451, "bulk_modulus_gpa": 106.171, "shear_modulus_gpa": 47.794, "failures": [], "structure_from_the_learned_potential": {"cubic_cell_side_angstrom": 10.701, "positions_angstrom": {"Al": [[1.566, 3.682, 2.212], [2.239, 2.204, 10.033], [6.237, 3.196, 1.005], [8.936, 4.403, 1.938], [1.402, 7.466, 10.594], [10.604, 0.175, 9.0], [0.128, 3.342, 8.15], [2.977, 3.919, 6.837], [7.707, 9.905, 10.191], [0.495, 0.866, 3.67], [2.103, 5.068, 10.274], [3.892, 5.062, 1.6], [5.219, 4.803, 9.39], [5.911, 10.645, 1.821], [8.247, 4.651, 7.72], [3.067, 10.54, 9.155], [2.61, 6.92, 6.012], [4.059, 7.525, 8.979], [9.872, 10.151, 6.028], [5.761, 0.255, 4.959], [7.416, 5.412, 4.455], [8.09, 1.926, 6.097], [9.481, 5.639, 10.058], [7.128, 7.069, 8.998], [6.809, 9.962, 7.182], [1.214, 8.874, 7.93]], "O": [[10.377, 9.723, 7.646], [10.111, 1.741, 8.413], [8.066, 3.003, 1.133], [9.673, 8.554, 2.279], [10.017, 4.494, 7.02], [3.977, 2.694, 6.021], [0.434, 6.022, 10.286], [9.287, 4.023, 9.322], [7.484, 8.189, 10.369], [5.399, 0.337, 6.783], [5.703, 5.224, 4.916], [0.866, 8.826, 9.659], [9.361, 2.338, 4.997], [1.639, 10.509, 2.784], [5.596, 2.043, 2.186], [7.992, 4.167, 3.431], [0.542, 0.239, 5.308], [9.405, 10.602, 10.246], [6.87, 8.226, 7.682], [10.538, 3.987, 2.517], [1.459, 0.562, 9.855], [1.612, 8.134, 1.492], [6.02, 8.858, 2.174], [1.465, 3.652, 9.351], [9.788, 0.633, 2.688], [1.469, 2.349, 3.786], [8.265, 0.15, 6.294], [1.925, 2.395, 1.025], [7.928, 5.735, 6.123], [2.399, 5.19, 5.82], [2.612, 7.796, 4.462], [1.212, 7.475, 6.958], [4.221, 4.223, 8.032], [6.121, 3.169, 9.928], [2.677, 6.675, 9.652], [2.363, 10.158, 7.556], [3.373, 3.762, 2.83], [3.933, 9.138, 9.535], [7.142, 0.371, 0.668], [6.726, 5.307, 8.414], [4.261, 6.765, 1.863], [3.995, 7.272, 7.153], [5.409, 6.658, 9.774], [6.794, 0.146, 3.426], [9.628, 8.644, 5.154], [7.308, 6.918, 3.613], [10.506, 6.017, 4.648], [1.474, 2.88, 6.874], [8.866, 6.513, 8.637], [4.196, 10.499, 1.404], [7.176, 0.108, 8.744], [5.727, 4.71, 1.68], [6.613, 1.991, 5.084], [3.834, 4.458, 10.566], [8.558, 5.718, 0.852], [7.633, 2.881, 7.505], [6.343, 9.228, 5.38], [2.027, 5.193, 1.37], [3.661, 1.512, 9.179], [4.105, 0.488, 4.339]], "Y": [[5.887, 7.157, 6.027], [0.235, 3.923, 5.015], [2.583, 0.943, 5.938], [6.444, 6.897, 1.381], [5.057, 3.394, 4.189], [0.51, 7.646, 3.513], [3.602, 8.642, 2.534], [3.282, 1.368, 2.433], [8.237, 2.039, 9.731], [8.084, 1.875, 3.119], [0.156, 9.954, 1.189], [5.371, 2.238, 7.876], [7.934, 8.954, 3.577], [9.81, 6.853, 6.541]]}}, "structure_relaxed_by_dft": {"cubic_cell_side_angstrom": 10.694, "positions_angstrom": {"Al": [[1.551, 3.673, 2.214], [2.238, 2.206, 10.019], [6.233, 3.184, 0.999], [8.912, 4.408, 1.937], [1.402, 7.462, 10.604], [10.6, 0.167, 8.998], [0.134, 3.336, 8.14], [2.99, 3.903, 6.808], [7.697, 9.904, 10.178], [0.485, 0.871, 3.699], [2.099, 5.067, 10.268], [3.885, 5.059, 1.607], [5.219, 4.789, 9.381], [5.889, 10.666, 1.811], [8.251, 4.644, 7.712], [3.061, 10.524, 9.168], [2.604, 6.905, 6.017], [4.063, 7.514, 8.968], [9.869, 10.151, 6.038], [5.753, 0.251, 4.948], [7.423, 5.43, 4.454], [8.095, 1.927, 6.089], [9.474, 5.638, 10.048], [7.126, 7.059, 8.99], [6.8, 9.949, 7.173], [1.2, 8.838, 7.937]], "O": [[10.361, 9.697, 7.653], [10.113, 1.728, 8.394], [8.061, 2.998, 1.132], [9.673, 8.529, 2.254], [10.023, 4.496, 7.013], [3.982, 2.682, 5.977], [0.432, 6.021, 10.297], [9.301, 4.017, 9.312], [7.467, 8.189, 10.355], [5.376, 0.323, 6.769], [5.7, 5.254, 4.896], [0.859, 8.822, 9.666], [9.367, 2.339, 4.986], [1.627, 10.503, 2.814], [5.59, 2.028, 2.177], [7.959, 4.17, 3.426], [0.554, 0.257, 5.341], [9.396, 10.6, 10.246], [6.864, 8.21, 7.66], [10.513, 3.987, 2.504], [1.455, 0.564, 9.856], [1.621, 8.145, 1.5], [6.002, 8.873, 2.177], [1.463, 3.656, 9.343], [9.763, 0.587, 2.731], [1.448, 2.362, 3.764], [8.259, 0.153, 6.287], [1.912, 2.389, 1.018], [7.912, 5.715, 6.131], [2.394, 5.18, 5.805], [2.62, 7.795, 4.478], [1.2, 7.443, 6.955], [4.238, 4.212, 8.003], [6.106, 3.143, 9.921], [2.671, 6.679, 9.645], [2.348, 10.122, 7.574], [3.37, 3.757, 2.831], [3.96, 9.131, 9.515], [7.129, 0.377, 0.659], [6.753, 5.286, 8.459], [4.259, 6.76, 1.903], [3.988, 7.262, 7.149], [5.4, 6.648, 9.764], [6.779, 0.159, 3.417], [9.636, 8.655, 5.14], [7.321, 6.937, 3.613], [10.484, 6.019, 4.634], [1.489, 2.871, 6.873], [8.872, 6.517, 8.625], [4.172, 10.511, 1.381], [7.173, 0.113, 8.725], [5.719, 4.696, 1.685], [6.608, 1.985, 5.086], [3.832, 4.466, 10.555], [8.525, 5.709, 0.838], [7.636, 2.883, 7.492], [6.355, 9.234, 5.367], [2.026, 5.186, 1.375], [3.645, 1.51, 9.14], [4.093, 0.43, 4.321]], "Y": [[5.864, 7.18, 5.987], [0.251, 3.93, 5.018], [2.621, 0.902, 5.954], [6.429, 6.904, 1.391], [5.087, 3.42, 4.159], [0.515, 7.657, 3.518], [3.603, 8.662, 2.549], [3.269, 1.375, 2.449], [8.238, 2.038, 9.718], [8.081, 1.87, 3.116], [0.166, 9.955, 1.195], [5.373, 2.225, 7.862], [7.949, 8.98, 3.554], [9.784, 6.857, 6.528]]}}, "run_times": ["melt and quench on the learned potential PET-MAD-S 1.6 (with VASP's single points, to correct its pressure), 6 runs (100 atoms): 6,286 to 6,564 s each on 4 vCPUs (AMD EPYC).", "r²SCAN+rVV10 relaxation in VASP, 6 runs (100 atoms): 388 to 1,142 s each on 16 vCPUs (AMD EPYC).", "r²SCAN response to a field in VASP, 4 runs (100 atoms): 1,423 to 3,495 s each on 16 vCPUs (AMD EPYC).", "r²SCAN+rVV10 force constants in VASP, 4 runs (100 atoms): 542 to 680 s each on 16 vCPUs (AMD EPYC).", "r²SCAN+rVV10 elastic constants in VASP, 6 runs (100 atoms): 676 to 1,004 s each on 16 vCPUs (AMD EPYC, Intel Xeon).", "HSE06 levels in VASP, 4 runs (100 atoms): 128 to 285 s each on 16 vCPUs (AMD EPYC, Intel Xeon).", "r²SCAN optical spectrum in VASP, 4 runs (100 atoms): 682 to 704 s each on 16 vCPUs (AMD EPYC)."]}